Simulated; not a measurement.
{"formula": "NaMgAlH6", "space_group": "P4_2nm", "property": "band gap", "method": {"name": "HSE06, without phonons or spin–orbit coupling, but for the values that name the coupling", "program": "dft", "known_error": "In our tests on 150 semiconductors to which it gave 1 to 4 eV, HSE06 missed the measured gap by 0.3 eV on average, and was up to about 1 eV too narrow in ionic ones."}, "notes": ["HSE06's band edges were sought on its k-mesh, at points where the ground state's bands lie at or near their edges, and where its own levels pointed to a narrower gap. So a place that symmetry doesn't fix is usually taken from those bands, and is only rough.", "Coordinates of k are in the reciprocal axes of the conventional cell."], "structure": {"cell": {"a": 4.514, "c": 8.9}, "sites": [["Na", "2a", 0, 0, 0], ["Mg", "2a", 0, 0, 0.3329], ["Al", "2a", 0, 0, 0.6656], ["H", "4c", 0.1744, 0.1744, 0.5148], ["H", "4c", 0.1985, 0.1985, 0.803], ["H", "4c", 0.2281, 0.2281, 0.1806]], "relaxed_in": "r²SCAN", "starting_structure": "a calculated one from the Alexandria database"}, "values": {"band_gap_eV": 3.88, "gap_type": "indirect", "valence_top_at": "near k = (0.12, 0.12, 0.43)", "conduction_bottom_at": "Γ", "least_direct_gap_eV": 4.04, "least_direct_gap_at": "Γ", "band_gap_with_spin_orbit_eV": 3.88}, "ground_state": {"method": "r²SCAN", "program": "dft", "energy_above_hull_meV_per_atom": 39, "band_gap_eV": 3.41, "magnetic_order": "none"}, "notes_on_the_results": {"notes": ["Spin–orbit coupling doesn't change the gap in r²SCAN on this structure, and so is taken not to change HSE06's."]}, "run_times": {"this_property": ["HSE06 single point with band energies (18 atoms, 32 k-points, bands at 1 k-point): 5 s on 16 vCPUs (AMD EPYC).", "r²SCAN+SOC single point with band energies (18 atoms, 75 k-points, with a search for the band edges over many further k-points): 17 s on 16 vCPUs (Intel Xeon).", "Together these used 5.9 vCPU-minutes.", "Of these, the runs added for a study of the band edges with spin–orbit coupling (methods run: r²SCAN+SOC) used 4.5 vCPU-minutes.", "A calculation may also rest on runs that weren't added for it."]}}